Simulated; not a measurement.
{"formula": "BaBiF6", "space_group": "P4_2/mcm", "property": "effective masses", "method": {"name": "r²SCAN without spin–orbit coupling or phonons, as the bare bands' conductivity masses, averaged over each edge's carriers at 300 K", "program": "The DFT code and BoltzTraP2 26.3.1"}, "notes": ["A carrier's mass is the harmonic mean over directions.", "The distance to the next band is the least at one k-point, among the states within 0.1 eV of the edge.", "The masses are averaged over magnetic domains.", "The moments are held in their order, which a real crystal may have lost at 300 K. Another order, even of nearly the same energy, can halve or double a heavy mass.", "Values are capped at 50 mₑ. A heavier mass is only rough, and the interpolation's noise can make it far too light.", "The remaining notes are on the crystal's structure and ground state.", "r²SCAN can choose the wrong magnetic order, or give one to a crystal that really has none."], "caution": "Some of these results are doubtful; see the notes after them.", "structure": {"cell": {"a": 5.584, "c": 9.257}, "sites": [["Ba", "2b", 0, 0, 0.25], ["Bi", "2c", 0.5, 0.5, 0], ["F", "4i", 0.2241, 0.2241, 0], ["F", "8o", 0.3021, 0.3021, 0.3449]], "relaxed_in": "r²SCAN", "starting_structure": "a calculated one from the Open Quantum Materials Database"}, "values": {"electron_mass_mₑ": 26, "electron_masses_by_direction_mₑ": {"in the ab plane": 20, "along c": "over 50"}, "electron_density_of_states_mass_mₑ": 15, "effective_density_of_conduction_states_at_300_K_per_cm3": 1.5e+21, "distance_to_the_next_conduction_band_of_its_spin_eV": 0.0, "hole_mass_mₑ": 28, "hole_masses_by_direction_mₑ": {"in the ab plane": 24, "along c": 39}, "hole_density_of_states_mass_mₑ": 17, "effective_density_of_valence_states_at_300_K_per_cm3": 1.8e+21, "distance_to_the_next_valence_band_of_its_spin_eV": 0.0}, "ground_state": {"method": "r²SCAN", "program": "dft", "energy_above_hull_meV_per_atom": 104, "magnetic_order": "antiferromagnetic"}, "notes_on_the_results": {"notes": ["Electrons: 20.3 mₑ in the ab plane and 61 along c, with a harmonic mean of 26.1. Their density-of-states mass, with all bands and valleys, is 15.1 mₑ. At the edge's own wavevector, the next band of its spin lies 0.07 eV higher. Among the states within 0.1 eV of the edge, that vertical distance falls to zero.", "The gap of these bands, 0.63 eV, is well under HSE06's, 1.53, so their edges may be other states than the real ones, or have other shapes.", "The magnetic cell is twice as large as the crystal's primitive cell. That folds the bands, so the next band can be the same one, brought from another wavevector.", "The remaining notes are on the crystal's structure and ground state.", "Learned potentials relaxed some other structures of this formula and put them higher, and DFT didn't calculate them, so one may still be lower.", "Each spin is spread over several atoms or lies between them. The spin density's absolute value adds up to 1.06 μB per formula unit, and the moments within atomic spheres, without their signs, to 0.82. The state that counts as parallel spins has a net moment of 1.00 μB per formula unit.", "The ground state's band edges weren't searched for again with spin–orbit coupling, so its gap with that may be too wide.", "Where a spin is spread over several atoms, as here, the gap in r²SCAN was typically about half of HSE06's in our tests.", "By the formula's charges, its Bi has a partly filled s shell, so in the real crystal those ions may split into two valences, and have no moments. In our tests the lowest forms of BaBiO₃, SrBiO₃ and BiO₂ had two Bi sites and no moments."], "on_the_method": {"known_error": "We have no test on magnets or on bands as narrow as its electrons' and holes', whose masses depend strongly on the functional, and whose real carriers often hop as small polarons."}}, "run_times": {"this_property": ["r²SCAN single point with band energies, 3 runs (32 atoms, 64 k-points, spin-polarised): from 1.8 min (bands at 1 k-point) to 5.5 min (bands at 14 k-points) on 4 vCPUs (Intel Xeon), summing to 9.7 min.", "r²SCAN single point with band energies, 3 runs (32 atoms, 64 k-points, spin-polarised): from 1.7 min to 2.5 min (both of those: bands at 320 k-points) on 16 vCPUs (Intel Xeon), summing to 6.0 min.", "BoltzTraP2, band interpolation and Boltzmann transport (32 atoms, 8 bands, 124 irreducible k-points): 3 s on 4 vCPUs (AMD EPYC).", "Together these used 2.3 vCPU-hours."]}}